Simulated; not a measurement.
{"formula": "Zr2Ta3Ir", "space_group": "P6_3/mmc", "property": "surface energy and work function", "of": {"face": "(1 0 -1 0)", "termination": "half a plane of Ir, with 2 Ta at 0.81 Å beneath it as cut"}, "method": {"name": "r²SCAN on a slab", "program": "dft", "known_error": "In our r²SCAN tests, work functions were 0.2 eV too low on average and up to 0.7 (37 faces of 16 crystals), and five elements' mean surface energies within 21% of measurement; compounds' are untested."}, "notes": ["The surface stress is rough: in our test on one face of a metal, it went from 0.8 to 1.9 N/m with the mesh and the thickness.", "The cut leaves half of one plane on each side, and a face that ends in a whole plane can have very different values.", "The slab is bare and stoichiometric. A learned potential (PET-OMat) chose its cut and starting positions, from which r²SCAN relaxed it. A reconstruction may have been missed, and no other thickness was tried.", "The values leave out spin–orbit coupling."], "values": {"surface_energy_J_per_m2": 2.67, "work_function_eV": 4.41, "tensile_surface_stress_averaged_over_directions_N_per_m": 0.9, "outer_atoms_move_out_from_slab_middle_A": {"Ir": -0.5}}, "structure": {"cell": {"a": 5.564, "c": 8.651}, "sites": [["Zr", "4f", "1/3", "2/3", 0.0587], ["Ta", "6h", 0.8315, 0.663, 0.25], ["Ir", "2a", 0, 0, 0]], "relaxed_in": "r²SCAN", "starting_structure": "a guess, made by putting other elements into another crystal's structure, and relaxing or resizing it with learned potentials", "slab": {"atoms": 72, "thickness_A": 14.5, "surface_cell": {"a": 8.65, "b": 11.13, "gamma": 90.0}}}, "ground_state": {"method": "r²SCAN", "program": "dft", "energy_above_hull_meV_per_atom": 0, "magnetic_order": "none"}, "notes_on_the_results": {"notes": ["The cut breaks 16.6 Zr–Ta (3.24 Å), 12.5 Ta–Ir (2.70 Å), 12.5 Zr–Ir (3.25 Å), 8.3 Ta–Ta (2.81 Å) and 4.2 Zr–Zr (3.37 Å) bonds per nm², for the two new faces together.", "Another cut of this face gives 2.52 J/m²."]}, "run_times": {"this_property": ["The learned potential PET-OMat, first guess at the structure, which DFT may not use (12 atoms): 12 s on 4 vCPUs (AMD EPYC).", "The learned potential PET-OMat, screening and relaxations of candidate slabs, 4 runs (at most 112 atoms): from 41 s to 2.6 min (both of those: 1 face) on 16 vCPUs, summing to 6.3 min.", "r²SCAN relaxation in a fixed cell, 7 runs (cell with vacuum): from 34 s (24 atoms, 49 k-points, 6 steps) to 7.3 min (72 atoms, 16 k-points, 8 steps) on 16 vCPUs (Intel Xeon), summing to 20 min.", "r²SCAN single point, 12 runs: from 30 s (12 atoms, 980 k-points) to 3.7 min (36 atoms, 60 k-points, cell with vacuum) on 16 vCPUs (Intel Xeon), summing to 24 min.", "r²SCAN single point (12 atoms, 800 k-points): 31 s on 4 vCPUs (Intel Xeon).", "Together these used 13 vCPU-hours.", "These runs were for 7 cuts of its faces together."]}}